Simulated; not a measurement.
{"material": "amorphous Lu₂Zr₂O₇ on SiGe", "family": "amorphous insulators on silicon, germanium and other cubic channels", "design": {"channel": "SiGe", "host": "Lu", "guest": "Zr", "share": 0.5, "nitrogen": 0}, "what": "one periodic stack of partly crystallised Lu₂Zr₂O₇ and SiGe(001), with two interfaces", "formula": "Lu20Zr20Ge44O86Si44", "method": "A stack is periodic, with two abrupt interfaces on SiGe(001), and has no native oxide, interlayer, hydrogen or fixed charge. The insulator has just enough extra anions to take the electrons of the faces' cut bonds. The channel is an unstrained, ordered cell of eight atoms, and not a random alloy. The insulator was melted and quenched between the faces by the learned potential PET-MAD, with every mass set to 25 u, under restraints that keep the channel whole, its back bonds free of anions, the anions apart and the film unpolarised. Then r²SCAN relaxed it for up to about eight steps at one k-point, with the channel's inner planes held, and lined up the two sides by the potentials at their atoms. The insulator's edges are medians over 6 cells of the glass alone, which PET-MAD quenched and r²SCAN relaxed. They are from PBE0 with 1/ε∞ of exact exchange, in one snapshot of PET-MAD's zero-point and 300 K vibrations. The channel's edges are HSE06's at r²SCAN's lattice, with the valence edge raised as spin–orbit coupling raises r²SCAN's. The code is our DFT code, but for the channel's lattice and spin–orbit shift and the glass's ε∞, which are VASP's.", "check_against_measurements": {"summary": "This method failed its check, against internal photoemission from one group on 12 channels and photoemission from seven groups on silicon. Between channels, a change in the insulator's conduction edge over the channel's valence edge was 0.68 eV off (root mean square), where 0.5 was allowed and predicting no change gives 0.70. A change of insulator was 0.69 eV off for electrons, against 0.64, and 0.87 for holes, against 0.92. Without silica, both were about twice as far off as predicting no change. Against internal photoemission, the conduction edges of insulators other than silica lay 0.5 eV too low on silicon, on average, and 0.5 eV too high on germanium. Barriers for holes were 0.7 eV too high on average, and Al₂O₃'s and HfO₂'s on silicon 0.9 to 2.3 eV too high. Nine of the alloy channels weren't compared, SiGe among them. The channel's gap, which the barrier for electrons subtracts, is unchecked, as are the density, the permittivity and the bonds.", "properties": {}}, "caveats": ["The potential feels no long-range field, and it sets where the ions near the interface end up, and so the interface's dipole. Melting eight pairs again in r²SCAN moved their mean barriers by up to 0.7 eV, and the standard errors leave that out.", "A stack has a gap if r²SCAN gives it over 0.3 eV at its one k-point. The others are averaged in, and the mean is unsound if they are the majority.", "By our own rule, a cell is partly crystallised if its cations' strongest Bragg peak is over half a perfect crystal's. Glassy ones have 0.15 to 0.4 of it, and some lie between.", "The hybrid's gaps of these glasses can miss those of real films by about 2 eV either way. Silica's is 9.9 eV against a measured 8.9 (Afanas'ev and Stesmans, 2000)."], "this_stack": {"electron_barrier_ev": 2.414, "hole_barrier_ev": 2.55, "r2scan_gap_at_one_k_point_ev": 1.05}, "mean_of_all_stacks": {"electron_barrier_ev": 2.185, "hole_barrier_ev": 2.782, "percent_with_a_gap": 100.0}, "partly_crystallised": true, "strongest_bragg_peak_of_the_cations": 0.934, "mean_atom_of_the_channel_faces": {"bonds_to_insulator_anions": 2.0, "bonds_to_insulator_cations": 0.0, "bonds_along_the_face": 0.0, "share_with_under_four_bonds": 0.0}, "largest_force_left_ev_angstrom": 0.115, "quench_ps": 13.8, "structure_from_learned_potential": {"lattice_angstrom": [[11.106, 0.0, 0.0], [0.0, 11.106, 0.0], [0.0, 0.0, 29.35]], "sites_fractional": [["Si", 0.0212, 0.0048, 0.4745], ["Ge", 0.2295, 0.2194, 0.4747], ["Si", 0.0203, 0.5087, 0.4756], ["Ge", 0.2312, 0.7249, 0.4754], ["Si", 0.52, 0.0138, 0.4794], ["Ge", 0.7326, 0.226, 0.4788], ["Si", 0.5232, 0.5117, 0.4751], ["Ge", 0.7353, 0.7289, 0.4738], ["Si", 0.1225, 0.3708, 0.4277], ["Ge", 0.3845, 0.1181, 0.4284], ["Si", 0.1244, 0.8706, 0.4264], ["Ge", 0.384, 0.6206, 0.428], ["Si", 0.6254, 0.3716, 0.4284], ["Ge", 0.8823, 0.1204, 0.4295], ["Si", 0.6199, 0.8757, 0.429], ["Ge", 0.8852, 0.62, 0.4273], ["Si", 0.0004, 0.2491, 0.38], ["Ge", 0.2503, 0.9985, 0.3797], ["Si", 0.0018, 0.7498, 0.3789], ["Ge", 0.2492, 0.4979, 0.3803], ["Si", 0.5021, 0.2499, 0.3801], ["Ge", 0.7483, 0.9991, 0.3808], ["Si", 0.5017, 0.7514, 0.3799], ["Ge", 0.7495, 0.4981, 0.3801], ["Si", 0.1223, 0.125, 0.3311], ["Ge", 0.3778, 0.375, 0.3311], ["Si", 0.1223, 0.625, 0.3311], ["Ge", 0.3778, 0.875, 0.3311], ["Si", 0.6223, 0.125, 0.3311], ["Ge", 0.8778, 0.375, 0.3311], ["Si", 0.6223, 0.625, 0.3311], ["Ge", 0.8778, 0.875, 0.3311], ["Si", 0.0027, 0.0, 0.2838], ["Ge", 0.2472, 0.25, 0.2838], ["Si", 0.0027, 0.5, 0.2838], ["Ge", 0.2472, 0.75, 0.2838], ["Si", 0.5027, 0.0, 0.2838], ["Ge", 0.7472, 0.25, 0.2838], ["Si", 0.5027, 0.5, 0.2838], ["Ge", 0.7472, 0.75, 0.2838], ["Si", 0.1223, 0.375, 0.2365], ["Ge", 0.3778, 0.125, 0.2365], ["Si", 0.1223, 0.875, 0.2365], ["Ge", 0.3778, 0.625, 0.2365], ["Si", 0.6223, 0.375, 0.2365], ["Ge", 0.8778, 0.125, 0.2365], ["Si", 0.6223, 0.875, 0.2365], ["Ge", 0.8778, 0.625, 0.2365], ["Si", 0.0027, 0.25, 0.1892], ["Ge", 0.2472, 0.0, 0.1892], ["Si", 0.0027, 0.75, 0.1892], ["Ge", 0.2472, 0.5, 0.1892], ["Si", 0.5027, 0.25, 0.1892], ["Ge", 0.7472, 0.0, 0.1892], ["Si", 0.5027, 0.75, 0.1892], ["Ge", 0.7472, 0.5, 0.1892], ["Si", 0.1223, 0.125, 0.1419], ["Ge", 0.3778, 0.375, 0.1419], ["Si", 0.1223, 0.625, 0.1419], ["Ge", 0.3778, 0.875, 0.1419], ["Si", 0.6223, 0.125, 0.1419], ["Ge", 0.8778, 0.375, 0.1419], ["Si", 0.6223, 0.625, 0.1419], ["Ge", 0.8778, 0.875, 0.1419], ["Si", 0.0013, 0.0003, 0.0943], ["Ge", 0.2494, 0.2519, 0.0941], ["Si", 0.9998, 0.5014, 0.0946], ["Ge", 0.2487, 0.7534, 0.0938], ["Si", 0.5011, 1.0, 0.0948], ["Ge", 0.7505, 0.2507, 0.0948], ["Si", 0.4998, 0.5018, 0.0946], ["Ge", 0.7473, 0.7537, 0.0944], ["Si", 0.1217, 0.3788, 0.0482], ["Ge", 0.3851, 0.1299, 0.0474], ["Si", 0.1245, 0.8814, 0.0467], ["Ge", 0.3837, 0.6336, 0.0465], ["Si", 0.6228, 0.3764, 0.0496], ["Ge", 0.8807, 0.1278, 0.0467], ["Si", 0.6213, 0.8785, 0.0472], ["Ge", 0.8802, 0.6324, 0.0476], ["Si", 0.018, 0.241, 0.0017], ["Ge", 0.2375, 0.0275, 0.9993], ["Si", 0.0147, 0.7467, 0.0013], ["Ge", 0.2275, 0.5301, 0.0029], ["Si", 0.5188, 0.245, 0.0012], ["Ge", 0.7235, 0.0299, 0.9998], ["Si", 0.5178, 0.7466, 0.9981], ["Ge", 0.7276, 0.5245, 0.003], ["O", 0.95, 0.4417, 0.5149], ["O", 0.2649, 0.7622, 0.5322], ["O", 0.7648, 0.4884, 0.9465], ["O", 0.5551, 0.9849, 0.8618], ["O", 0.0603, 0.9907, 0.7873], ["Lu", 0.3807, 0.3682, 0.5747], ["O", 0.7915, 0.7472, 0.6181], ["O", 0.8065, 0.0422, 0.7791], ["O", 0.247, 0.9802, 0.6127], ["O", 0.9985, 0.2247, 0.875], ["O", 0.751, 0.2622, 0.8739], ["Lu", 0.885, 0.3793, 0.5789], ["O", 0.5162, 0.0228, 0.6318], ["O", 0.7444, 0.4954, 0.6017], ["Lu", 0.6324, 0.3973, 0.6498], ["O", 0.5769, 0.9773, 0.7613], ["Zr", 0.8902, 0.8778, 0.5754], ["Lu", 0.9201, 0.3951, 0.7371], ["Zr", 0.3603, 0.4329, 0.7404], ["O", 0.6158, 0.6435, 0.9764], ["Lu", 0.1561, 0.1345, 0.5785], ["O", 0.7534, 0.9815, 0.5962], ["O", 0.3322, 0.0497, 0.714], ["O", 0.3344, 0.8202, 0.815], ["O", 0.0258, 0.2657, 0.6952], ["O", 0.9766, 0.4954, 0.7945], ["O", 0.5163, 0.764, 0.6941], ["O", 0.0383, 0.2716, 0.6069], ["Lu", 0.1522, 0.6166, 0.9025], ["Zr", 0.422, 0.6394, 0.6542], ["O", 0.2817, 0.2292, 0.6212], ["O", 0.6222, 0.6117, 0.4961], ["Zr", 0.1622, 0.6424, 0.7327], ["Lu", 0.1616, 0.1551, 0.736], ["O", 0.5019, 0.7091, 0.8791], ["O", 0.1192, 0.6074, 0.4973], ["Zr", 0.1523, 0.8583, 0.8309], ["O", 0.7951, 0.5135, 0.8651], ["O", 0.3006, 0.2612, 0.7867], ["Lu", 0.1506, 0.6337, 0.5775], ["O", 0.0344, 0.778, 0.6059], ["O", 0.2711, 0.2484, 0.5311], ["O", 0.0303, 0.9794, 0.875], ["Zr", 0.9458, 0.0998, 0.8225], ["Zr", 0.4098, 0.1473, 0.663], ["O", 0.7578, 0.9949, 0.9425], ["O", 0.2819, 0.0082, 0.9427], ["O", 0.7583, 0.7733, 0.706], ["O", 0.523, 0.271, 0.6084], ["O", 0.9412, 0.819, 0.9628], ["Zr", 0.6532, 0.6434, 0.733], ["Lu", 0.6562, 0.1467, 0.5847], ["Lu", 0.4065, 0.8559, 0.745], ["Lu", 0.1384, 0.3757, 0.8254], ["O", 0.7935, 0.0057, 0.8607], ["Zr", 0.8896, 0.6335, 0.8214], ["O", 0.2676, 0.503, 0.9463], ["O", 0.2879, 0.5362, 0.857], ["O", 0.4407, 0.3329, 0.9709], ["Lu", 0.3946, 0.8775, 0.8935], ["O", 0.0374, 0.4671, 0.8841], ["O", 0.7765, 0.0316, 0.6916], ["Lu", 0.6562, 0.8821, 0.6527], ["O", 0.0099, 0.7516, 0.6961], ["O", 0.351, 0.6449, 0.7573], ["O", 0.2034, 0.4761, 0.7679], ["Lu", 0.3807, 0.8685, 0.5796], ["O", 0.7478, 0.7594, 0.8781], ["O", 0.0001, 0.0157, 0.6025], ["O", 0.7746, 0.2533, 0.6293], ["Lu", 0.1618, 0.1193, 0.9012], ["Zr", 0.8843, 0.8711, 0.8996], ["Zr", 0.9056, 0.6322, 0.657], ["O", 0.2287, 0.4677, 0.5984], ["O", 0.5341, 0.5196, 0.7008], ["Zr", 0.6554, 0.6098, 0.9015], ["O", 0.2863, 0.5325, 0.6843], ["Zr", 0.3983, 0.1672, 0.8316], ["O", 0.4535, 0.9566, 0.522], ["O", 0.1184, 0.1462, 0.9792], ["O", 0.2808, 0.0309, 0.8502], ["Zr", 0.1488, 0.3832, 0.654], ["O", 0.239, 0.8046, 0.7066], ["O", 0.7954, 0.5225, 0.6945], ["O", 0.9533, 0.9286, 0.5128], ["O", 0.9895, 0.7335, 0.8714], ["O", 0.1108, 0.6456, 0.9806], ["O", 0.0944, 0.7221, 0.7903], ["O", 0.7357, 0.5587, 0.7847], ["O", 0.4992, 0.5229, 0.6109], ["Zr", 0.4205, 0.6285, 0.8226], ["O", 0.0505, 0.008, 0.6933], ["Zr", 0.1368, 0.8783, 0.6543], ["O", 0.6187, 0.1127, 0.4996], ["Lu", 0.901, 0.9027, 0.7327], ["O", 0.7745, 0.7626, 0.5306], ["O", 0.4846, 0.4674, 0.7923], ["Zr", 0.6644, 0.1439, 0.7435], ["O", 0.5648, 0.2053, 0.7999], ["O", 0.5476, 0.2306, 0.6989], ["O", 0.4981, 0.2159, 0.8876], ["O", 0.9397, 0.3116, 0.9644], ["O", 0.5723, 0.7469, 0.7873], ["Lu", 0.6563, 0.6436, 0.5743], ["Lu", 0.921, 0.135, 0.653], ["O", 0.5311, 0.7658, 0.6053], ["Zr", 0.6763, 0.8976, 0.8114], ["O", 0.5532, 0.4787, 0.8769], ["Lu", 0.6571, 0.3873, 0.817], ["O", 0.7612, 0.2954, 0.7591], ["O", 0.28, 0.7291, 0.6215], ["O", 0.4537, 0.8271, 0.9612], ["O", 0.05, 0.5142, 0.6962], ["O", 0.032, 0.2378, 0.7863], ["O", 0.9941, 0.5331, 0.6101], ["O", 0.1191, 0.1007, 0.4977], ["O", 0.2713, 0.3011, 0.7002], ["O", 0.2193, 0.7924, 0.8907], ["Lu", 0.3917, 0.394, 0.9057], ["O", 0.7678, 0.2575, 0.536], ["Zr", 0.655, 0.1152, 0.8951], ["Zr", 0.8918, 0.3714, 0.9015], ["O", 0.4547, 0.4459, 0.5151], ["O", 0.6155, 0.1499, 0.9748], ["O", 0.8327, 0.8008, 0.7939], ["O", 0.2644, 0.2703, 0.8752]]}, "structure_after_r2scan": {"lattice_angstrom": [[11.106, 0.0, 0.0], [0.0, 11.106, 0.0], [0.0, 0.0, 29.35]], "sites_fractional": [["Si", 0.0167, 0.0039, 0.4714], ["Ge", 0.2255, 0.2193, 0.4721], ["Si", 0.0178, 0.5084, 0.4732], ["Ge", 0.2291, 0.726, 0.4741], ["Si", 0.5168, 0.0121, 0.4768], ["Ge", 0.729, 0.2263, 0.4758], ["Si", 0.5197, 0.5101, 0.4724], ["Ge", 0.7323, 0.7271, 0.4711], ["Si", 0.1208, 0.3704, 0.4264], ["Ge", 0.3811, 0.1189, 0.4273], ["Si", 0.1229, 0.8694, 0.4251], ["Ge", 0.3803, 0.6219, 0.4272], ["Si", 0.6233, 0.3709, 0.4267], ["Ge", 0.8787, 0.1219, 0.4278], ["Si", 0.6181, 0.8737, 0.4278], ["Ge", 0.8825, 0.6205, 0.4259], ["Si", 0.9988, 0.2489, 0.3788], ["Ge", 0.2492, 0.9971, 0.3788], ["Si", 0.0003, 0.749, 0.3779], ["Ge", 0.2482, 0.4971, 0.3793], ["Si", 0.5002, 0.249, 0.379], ["Ge", 0.7467, 0.9976, 0.3797], ["Si", 0.4996, 0.7504, 0.3789], ["Ge", 0.7484, 0.4969, 0.3789], ["Si", 0.1223, 0.125, 0.3311], ["Ge", 0.3778, 0.375, 0.3311], ["Si", 0.1223, 0.625, 0.3311], ["Ge", 0.3778, 0.875, 0.3311], ["Si", 0.6223, 0.125, 0.3311], ["Ge", 0.8778, 0.375, 0.3311], ["Si", 0.6223, 0.625, 0.3311], ["Ge", 0.8778, 0.875, 0.3311], ["Si", 0.0027, 0.0, 0.2838], ["Ge", 0.2472, 0.25, 0.2838], ["Si", 0.0027, 0.5, 0.2838], ["Ge", 0.2472, 0.75, 0.2838], ["Si", 0.5027, 0.0, 0.2838], ["Ge", 0.7472, 0.25, 0.2838], ["Si", 0.5027, 0.5, 0.2838], ["Ge", 0.7472, 0.75, 0.2838], ["Si", 0.1223, 0.375, 0.2365], ["Ge", 0.3778, 0.125, 0.2365], ["Si", 0.1223, 0.875, 0.2365], ["Ge", 0.3778, 0.625, 0.2365], ["Si", 0.6223, 0.375, 0.2365], ["Ge", 0.8778, 0.125, 0.2365], ["Si", 0.6223, 0.875, 0.2365], ["Ge", 0.8778, 0.625, 0.2365], ["Si", 0.0027, 0.25, 0.1892], ["Ge", 0.2472, 0.0, 0.1892], ["Si", 0.0027, 0.75, 0.1892], ["Ge", 0.2472, 0.5, 0.1892], ["Si", 0.5027, 0.25, 0.1892], ["Ge", 0.7472, 0.0, 0.1892], ["Si", 0.5027, 0.75, 0.1892], ["Ge", 0.7472, 0.5, 0.1892], ["Si", 0.1223, 0.125, 0.1419], ["Ge", 0.3778, 0.375, 0.1419], ["Si", 0.1223, 0.625, 0.1419], ["Ge", 0.3778, 0.875, 0.1419], ["Si", 0.6223, 0.125, 0.1419], ["Ge", 0.8778, 0.375, 0.1419], ["Si", 0.6223, 0.625, 0.1419], ["Ge", 0.8778, 0.875, 0.1419], ["Si", 0.9995, 0.0004, 0.0938], ["Ge", 0.2487, 0.2522, 0.0938], ["Si", 0.9981, 0.5014, 0.0943], ["Ge", 0.2484, 0.7533, 0.0934], ["Si", 0.499, 0.0006, 0.0942], ["Ge", 0.7499, 0.2514, 0.0947], ["Si", 0.4985, 0.5019, 0.0941], ["Ge", 0.7469, 0.7541, 0.0942], ["Si", 0.1186, 0.377, 0.0473], ["Ge", 0.3821, 0.1299, 0.0457], ["Si", 0.1217, 0.8795, 0.0456], ["Ge", 0.3812, 0.6319, 0.0448], ["Si", 0.6216, 0.3757, 0.0488], ["Ge", 0.8778, 0.1273, 0.0454], ["Si", 0.6193, 0.8776, 0.0464], ["Ge", 0.8775, 0.6309, 0.0463], ["Si", 0.0155, 0.2396, 0.0001], ["Ge", 0.2335, 0.0251, 0.9982], ["Si", 0.0132, 0.7433, 1.0], ["Ge", 0.2248, 0.5256, 0.0016], ["Si", 0.5187, 0.2447, 0.9999], ["Ge", 0.7215, 0.0272, 0.9983], ["Si", 0.5169, 0.7454, 0.997], ["Ge", 0.7255, 0.5217, 0.0014], ["O", 0.9457, 0.4404, 0.5118], ["O", 0.265, 0.7613, 0.5306], ["O", 0.7597, 0.4828, 0.9447], ["O", 0.5474, 0.9787, 0.86], ["O", 0.0537, 0.9825, 0.7848], ["Lu", 0.3788, 0.3653, 0.5725], ["O", 0.7901, 0.7428, 0.6148], ["O", 0.8001, 0.0294, 0.7765], ["O", 0.2406, 0.9779, 0.6113], ["O", 0.9941, 0.2197, 0.8712], ["O", 0.7458, 0.2545, 0.8713], ["Lu", 0.8844, 0.3767, 0.5762], ["O", 0.5043, 0.0083, 0.6262], ["O", 0.7423, 0.4911, 0.6004], ["Lu", 0.6301, 0.3889, 0.6475], ["O", 0.5707, 0.9637, 0.7597], ["Zr", 0.8885, 0.8756, 0.5723], ["Lu", 0.9174, 0.3804, 0.7343], ["Zr", 0.3548, 0.4261, 0.738], ["O", 0.6142, 0.6415, 0.9751], ["Lu", 0.1499, 0.1314, 0.5752], ["O", 0.7467, 0.9752, 0.5929], ["O", 0.3247, 0.0367, 0.7094], ["O", 0.328, 0.8103, 0.8128], ["O", 0.0257, 0.2529, 0.6916], ["O", 0.9694, 0.4863, 0.7911], ["O", 0.5112, 0.7518, 0.6917], ["O", 0.0366, 0.2716, 0.6035], ["Lu", 0.1462, 0.6083, 0.9007], ["Zr", 0.4175, 0.6299, 0.6509], ["O", 0.2766, 0.2263, 0.6179], ["O", 0.62, 0.6094, 0.4931], ["Zr", 0.1534, 0.6297, 0.7305], ["Lu", 0.1566, 0.1444, 0.7337], ["O", 0.4964, 0.7046, 0.8772], ["O", 0.1167, 0.6072, 0.4951], ["Zr", 0.1468, 0.8483, 0.8286], ["O", 0.7875, 0.5066, 0.8632], ["O", 0.2884, 0.2416, 0.7847], ["Lu", 0.1471, 0.6328, 0.5751], ["O", 0.0357, 0.7823, 0.6022], ["O", 0.2667, 0.2478, 0.5284], ["O", 0.0229, 0.9733, 0.8725], ["Zr", 0.9385, 0.0911, 0.8195], ["Zr", 0.4026, 0.1361, 0.6591], ["O", 0.755, 0.9906, 0.941], ["O", 0.2751, 0.0016, 0.9415], ["O", 0.7551, 0.7574, 0.7022], ["O", 0.5187, 0.2618, 0.6055], ["O", 0.9395, 0.8117, 0.9605], ["Zr", 0.6477, 0.6311, 0.7306], ["Lu", 0.6535, 0.1415, 0.5805], ["Lu", 0.4023, 0.8422, 0.7435], ["Lu", 0.1297, 0.3642, 0.8231], ["O", 0.7862, 0.9971, 0.8585], ["Zr", 0.883, 0.6224, 0.8193], ["O", 0.2606, 0.493, 0.945], ["O", 0.2822, 0.5267, 0.8553], ["O", 0.4447, 0.3318, 0.968], ["Lu", 0.3876, 0.8702, 0.8915], ["O", 0.0291, 0.4622, 0.8806], ["O", 0.7723, 0.0169, 0.6882], ["Lu", 0.6544, 0.8728, 0.6495], ["O", 0.0057, 0.7392, 0.6929], ["O", 0.345, 0.6289, 0.7566], ["O", 0.1941, 0.4616, 0.7644], ["Lu", 0.3834, 0.8708, 0.5798], ["O", 0.7408, 0.7539, 0.8762], ["O", 0.9896, 0.0209, 0.5963], ["O", 0.7718, 0.2464, 0.6256], ["Lu", 0.154, 0.1119, 0.8992], ["Zr", 0.8798, 0.8642, 0.8977], ["Zr", 0.8963, 0.6214, 0.6548], ["O", 0.2262, 0.4659, 0.5963], ["O", 0.5276, 0.508, 0.6985], ["Zr", 0.6486, 0.6051, 0.8998], ["O", 0.2802, 0.5246, 0.6818], ["Zr", 0.3914, 0.1561, 0.83], ["O", 0.4508, 0.9549, 0.5196], ["O", 0.1151, 0.1438, 0.9774], ["O", 0.2743, 0.0209, 0.8492], ["Zr", 0.1507, 0.3742, 0.6514], ["O", 0.2354, 0.7904, 0.7054], ["O", 0.7876, 0.5079, 0.6919], ["O", 0.947, 0.9265, 0.5088], ["O", 0.9832, 0.727, 0.8684], ["O", 0.1084, 0.641, 0.9792], ["O", 0.089, 0.7142, 0.7874], ["O", 0.7284, 0.5465, 0.7823], ["O", 0.4965, 0.5137, 0.608], ["Zr", 0.4175, 0.6162, 0.8213], ["O", 0.0435, 0.9951, 0.69], ["Zr", 0.1385, 0.868, 0.6535], ["O", 0.6166, 0.1114, 0.4963], ["Lu", 0.895, 0.8906, 0.7296], ["O", 0.7729, 0.7585, 0.5278], ["O", 0.4774, 0.4526, 0.7903], ["Zr", 0.6573, 0.1315, 0.7418], ["O", 0.5574, 0.1942, 0.7971], ["O", 0.5452, 0.2103, 0.6949], ["O", 0.4943, 0.2114, 0.8849], ["O", 0.9386, 0.3073, 0.9616], ["O", 0.5653, 0.7338, 0.7851], ["Lu", 0.6553, 0.6384, 0.5714], ["Lu", 0.9146, 0.1259, 0.6502], ["O", 0.5289, 0.7563, 0.6028], ["Zr", 0.6697, 0.8848, 0.8101], ["O", 0.5445, 0.4767, 0.8734], ["Lu", 0.6504, 0.3766, 0.8143], ["O", 0.7548, 0.2835, 0.7562], ["O", 0.2787, 0.7264, 0.6195], ["O", 0.4534, 0.8232, 0.9591], ["O", 0.0422, 0.5019, 0.6922], ["O", 0.0219, 0.2296, 0.7825], ["O", 0.9868, 0.5364, 0.605], ["O", 0.1145, 0.1006, 0.4944], ["O", 0.272, 0.2906, 0.6976], ["O", 0.2131, 0.7841, 0.8888], ["Lu", 0.3864, 0.3862, 0.9029], ["O", 0.7651, 0.2566, 0.533], ["Zr", 0.6497, 0.1079, 0.893], ["Zr", 0.8858, 0.3654, 0.899], ["O", 0.4522, 0.4438, 0.5126], ["O", 0.6137, 0.1474, 0.9737], ["O", 0.8241, 0.7877, 0.7909], ["O", 0.2591, 0.2611, 0.8731]]}, "definitions": "The barrier for holes is the channel's valence edge less the insulator's, and that for electrons is the insulator's conduction edge less the channel's. By our own rule, the glass's valence edge passes over one filled level for every 20 anions, which in oxides usually puts it 0.2 to 0.7 eV under the highest, and with nitrogen can put it further. Its conduction edge passes over up to as many empty levels that are spread over fewer than ten atoms.", "run_times": ["r²SCAN and HSE06 on the channel's crystal in our DFT code (8 atoms): 40 s on 16 vCPUs (AMD EPYC).", "melt, quench and vibrations of the glass with PET-MAD, 6 runs (99 atoms): 1,345 to 3,132 s each on 4 vCPUs (AMD EPYC, Intel Xeon).", "r²SCAN relaxation of the glass in our DFT code, 6 runs (99 atoms): 239 to 642 s each on 16 vCPUs (AMD EPYC, Intel Xeon).", "levels of the glass in our DFT code, once with HSE06 and twice with dielectric-dependent PBE0, 6 runs (99 atoms): 578 to 1,385 s each on 16 vCPUs (AMD EPYC, Intel Xeon).", "melt and quench of the insulator on the channel with PET-MAD, 10 runs (214 atoms): 534 to 3,500 s each on 16 vCPUs (AMD EPYC, Intel Xeon).", "r²SCAN relaxation of the stack in our DFT code, 10 runs (214 atoms): 183 to 597 s each on 16 vCPUs (AMD EPYC, Intel Xeon)."]}